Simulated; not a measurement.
{"formula": "Ni6GeSi", "space_group": "P4/mmm", "property": "orbital make-up of the electronic states", "method": {"name": "r²SCAN, with Löwdin's projections of the states", "program": "our DFT code", "known_error": "In our tests on 61 crystals, our DFT code and VASP agreed within 0.05 eV on a centre and 1 point on a share nine times in ten, but another choice of orbitals often changes a share by 10 to 60% of itself, and typically moves a centre by 0.1 eV, or by 0.3 for an early metal's d and 0.7 for a metal's p."}, "notes": ["Our DFT code projects the states on free atoms' orbitals, made orthogonal by Löwdin's method, and our own script averages over energy, so counts and shares are approximate.", "A shell's centre is the mean energy of the middle 80% of its filled states, over all its element's atoms, and its marks are the means around their 10% and 90% points. Its count includes its share of the bonds, so a formally empty shell has one too.", "Energies are from the Fermi level, and states are counted down to −12 eV, or −17 for Ge 4s, Ge 4p and Si 3p. A shell may have gaps between its marks, so its centre is a mean and needn't be a level. Weight in a distant band can pull a mark far out, and the centre too.", "Densities of states are of both spins, and are converged to about 5%, except beside narrow peaks and in dips. Those at the Fermi level are averaged over about 0.1 eV, so beside a steep edge they take in its tail.", "The rest of the states lies in shells that aren't named, such as most elements' outer s, or in no orbital, as between the atoms. Most metals' empty p shells aren't projected on, so their neighbours' counts and shares take in part of that weight."], "caution": "The crystal's structure or ground state is in some doubt; see the notes after the results.", "structure": {"cell": {"a": 3.581, "c": 6.701}, "sites": [["Ni", "1a", 0, 0, 0], ["Ni", "1d", 0.5, 0.5, 0.5], ["Ni", "4i", 0, 0.5, 0.2428], ["Ge", "1b", 0, 0, 0.5], ["Si", "1c", 0.5, 0.5, 0]], "relaxed_in": "r²SCAN", "starting_structure": "a calculated one from the Open Quantum Materials Database"}, "values": {"filled_shells": {"Ni 3d": {"electrons_per_atom": 8.9, "centre_eV": -2.08, "lower_mark_eV": -4.2, "upper_mark_eV": -0.5}, "Ge 4s": {"electrons_per_atom": 1.5, "centre_eV": -10.17, "lower_mark_eV": -11.8, "upper_mark_eV": -5.1}, "Ge 4p": {"electrons_per_atom": 3.2, "centre_eV": -4.92, "lower_mark_eV": -7.2, "upper_mark_eV": -2.0}, "Si 3p": {"electrons_per_atom": 3.1, "centre_eV": -5.08, "lower_mark_eV": -7.2, "upper_mark_eV": -2.1}}, "states_at_the_fermi_level_per_eV_per_atom": 0.53, "mean_states_per_eV_per_atom_in_ranges_from_the_fermi_level": {"−1.5 to 0 eV": 1.75, "−0.3 to 0 eV": 1.02, "0 to 0.3 eV": 0.44, "0 to 1.5 eV": 0.44}, "shares_at_the_fermi_level_percent": {"Ni 3d": 80, "Ge 4p": 6, "Si 3p": 5, "Ge 4s": 1, "the rest": 9}, "states_at_the_fermi_level_per_eV_per_atom_of_its_element": {"Ni 3d": 0.57, "Ge 4s": 0.036, "Ge 4p": 0.24, "Si 3p": 0.21}}, "ground_state": {"method": "r²SCAN", "program": "our DFT code", "energy_above_hull_meV_per_atom": 45, "magnetic_order": "none"}, "notes_on_the_results": {"notes": ["Within 1.5 eV of the Fermi level the density of states, per eV and atom and averaged over about 0.1 eV, is highest (2.78) at −1.15 eV. It stays above half of that from −2.73 to −0.83 eV, which reaches beyond those 1.5 eV. Within 1.5 eV of the Fermi level it is lowest (0.32) at the upper end of that range.", "The remaining notes are on the crystal's structure and ground state.", "The crystal's relaxation moved far from the starting structure.", "Another structure of this formula, one from the Materials Project in space group P4/mmm too but with its atoms arranged differently, lies 45 meV per atom below the crystal."]}, "run_times": {"this_property": ["Our DFT code, r²SCAN single point with density of states (8 atoms, 600 k-points, 3,240-point k-mesh for the density of states): 79 s on 4 vCPUs (Intel Xeon)."]}}